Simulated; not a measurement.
{"formula": "SeF", "space_group": "P1", "property": "orbital make-up of the electronic states", "method": {"name": "r²SCAN+rVV10, with Löwdin's projections of the states", "program": "our DFT code", "known_error": "In our tests on 61 crystals, our DFT code and VASP agreed within 0.05 eV on a centre and 1 point on a share nine times in ten, but another choice of orbitals often changes a share by 10 to 60% of itself, and typically moves a centre by 0.1 eV, or by 0.3 for an early metal's d and 0.7 for a metal's p."}, "notes": ["Our DFT code projects the states on free atoms' orbitals, made orthogonal by Löwdin's method, and our own script averages over energy, so counts and shares are approximate.", "A shell's centre is the mean energy of the middle 80% of its filled states, over all its element's atoms, and its marks are the means around their 10% and 90% points. Its count includes its share of the bonds, so a formally empty shell has one too.", "What a shell has below the lowest energy that is counted, as in the 2s bands of N, O and F, is left out, so its count can be short.", "Energies are from the valence-band top, and states are counted down to −12 eV. A shell may have gaps between its marks, so its centre is a mean and needn't be a level. Weight in a distant band can pull a mark far out, and the centre too.", "The shares of the highest filled and the lowest empty state are means over any states that are degenerate with them. Those within 0.3 eV can differ, since a flatter band nearby can outweigh that state.", "The rest of the states lies in shells that aren't named, such as most elements' outer s, or in no orbital, as between the atoms.", "These states are calculated without spin–orbit coupling, which would split Se 4p.", "The remaining notes are on the crystal's structure and ground state.", "The gap of a halide in r²SCAN+rVV10 is typically 25 to 35% too narrow, by our tests."], "values": {"filled_shells": {"Se 4p": {"electrons_per_atom": 3.3, "centre_eV": -3.01, "lower_mark_eV": -7.5, "upper_mark_eV": -0.4}, "F 2p": {"electrons_per_atom": 5.3, "centre_eV": -5.42, "lower_mark_eV": -8.4, "upper_mark_eV": -3.6}}, "shares_within_0.3_eV_of_the_valence_band_top_percent": {"Se 4p": 95, "F 2p": 2, "the rest": 3}, "shares_within_0.3_eV_of_the_conduction_band_bottom_percent": {"Se 4p": 79, "F 2p": 8, "the rest": 13}, "shares_of_the_highest_filled_state_percent": {"Se 4p": 94, "F 2p": 2, "the rest": 4}, "shares_of_the_lowest_empty_state_percent": {"Se 4p": 78, "F 2p": 10, "the rest": 12}}, "structure": {"cell": {"a": 4.924, "b": 4.747, "c": 7.148, "alpha": 95.66, "beta": 99.09, "gamma": 95.19}, "sites": [["Se", "1a", 0, 0, 0], ["Se", "1a", 0.0478, 0.2684, 0.4351], ["Se", "1a", 0.4354, 0.6127, 0.5397], ["Se", "1a", 0.7025, 0.5374, 0.3024], ["F", "1a", 0.0349, 0.8246, 0.7828], ["F", "1a", 0.1841, 0.3122, 0.974], ["F", "1a", 0.3315, 0.8822, 0.0906], ["F", "1a", 0.7098, 0.1467, 0.8719]], "relaxed_in": "r²SCAN+rVV10", "starting_structure": "a calculated one from the Alexandria database"}, "ground_state": {"method": "r²SCAN+rVV10", "program": "our DFT code", "energy_above_hull_meV_per_atom": 46, "magnetic_order": "none"}, "notes_on_the_results": {"notes": ["The remaining notes are on the crystal's structure and ground state.", "Another structure of this formula, one from Alexandria in space group P1 too but with its atoms arranged differently, lies 13 meV per atom below the crystal."]}, "run_times": {"this_property": ["Our DFT code, r²SCAN+rVV10 single point with density of states (8 atoms, 120 k-points, 1,152-point k-mesh for the density of states): 91 s on 16 vCPUs (Intel Xeon)."]}}